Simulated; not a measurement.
{"what": "The passage of one Ti atom through monolayer 1T-TiS₂ with no defect.", "series": ["Metals through monolayer 1T-TiS₂ with no defect (the metal changes)", "Ti through openings in monolayer 1T-TiS₂ (the opening changes)", "Ti through sheets with no defect (the sheet changes)"], "method": "Plane-wave PAW DFT in our DFT code, with a smooth cutoff about 360 eV, Gaussian smearing of 0.05 eV, a dipole correction and a search for lower electronic states at each minimum and top. Structures, and every value that names no other method, are from r²SCAN+rVV10 on a shifted 2×2 k-mesh, at its own lattice constant. The values of HSE06+rVV10, rev-vdW-DF2, RPBE are single points at those structures, and not their own minima or saddles. HSE06's rVV10 has our DFT code's own fitted damping. RPBE has no dispersion. Each value under energies includes the change that r²SCAN+rVV10 gave on a shifted 4×4 k-mesh. The periodic cell is neutral, with one guest, and the sheet free-standing, with no substrate, metal film or field. Energies are static, with no zero-point or thermal terms, and with collinear spin and no spin–orbit coupling.", "search": "The learned potential PET-MAD-S 1.6 proposed the structures: it dropped the atom on up to ten spots of each face (or of one, where they're alike) and put it at 16 random places in the sheet, all within 2.3 Å of the cell's middle, and relaxed 3 ways through, of which 1 had its minima relaxed in DFT. The minima and tops given here were then relaxed in r²SCAN+rVV10, with every atom free and the cell fixed, the tops by a climbing elastic band. The atom was also dropped on any of the usual sites that those lacked in r²SCAN+rVV10 itself. The path is the lowest over all those hops, which may be joined through copies by symmetry. Hops that looked far lower than the highest weren't climbed. No path was tried on which the atom stays behind in place of one of the sheet's, so a lower route may exist. The landings and the path were chosen on the coarser k-mesh. In choosing the deepest minimum, one more within 0.15 eV of the lowest was also compared on the finer one.", "lab_check": "The barriers are unchecked, as we found no measured one for a metal's passage through a known opening. Against related measurements, mostly on supported sheets or bulk crystals, r²SCAN+rVV10 missed two of our marks. Taking a top under the free atom's energy plus 0.3 eV as passable, it gave 4 of 5 reported outcomes (3 of them inferred with DFT's help), but not the only one that was blocked, Au at bilayer silica. For K on graphene it gave a binding 46% (0.46 eV) stronger, and a height just over 7% lower, than those on graphite, against marks of 25% and 7%. It met our marks on 6 bond lengths in graphene's holes (1.2% off on average; 4 are EXAFS fits of N-doped carbon powders) and on adatoms' sites and magnetism (5 of 6 right, but not Co's site).", "known_errors": "The search can miss a lower path or minimum. A second one, with other random starts and twice the effort, moved 5 of 58 random cases' barriers by over 0.1 eV: one down by 0.4 eV (53%), and four up by 8 to 14%. Another learned potential led DFT to a barrier over 0.1 eV lower in 2 of 27 (by 4 to 5%), and to such a deeper minimum in 1 of 28 (by 7% of its binding). Cells about twice as large moved 10 barriers by 0.05 eV on average (1.5% of their mean, but 45% of the smallest), and their binding energies by up to 7%, though the cases that depend most on the k-mesh weren't among them. In 4 cases VASP, on the same structures, differed by up to 0.02 eV in the barrier (at most 8%) and up to 0.13 eV in the binding energy (29% of that one).", "definitions": "A minimum counts if the guest has pulled none of the sheet's atoms from its place, or else only where no other was found. A landing is the lowest such one that an atom dropped from that side relaxed into, which can lie within the sheet, or at which the proposed paths stopped at over 1.9 Å from the middle on that side, if the way from there has the same top. A barrier is the path's top over that landing, so it leaves out the energy to get away again afterwards. The binding energy is the free atom's and the empty sheet's, less that of the deepest minimum that counts, which needn't lie on the path. A height is over the sheet's middle plane, as that lies about the atom. The solid metal is hcp Ti.", "empty_sheet": {"cell": "Ti16S32", "unstrained_lattice_constant_A": 3.411, "faces_are_alike": true, "widest_straight_channel_radius_to_the_nuclei_A": 1.14, "cell_moment_muB": {"r²SCAN+rVV10": 0.0, "HSE06+rVV10": 0.0, "rev-vdW-DF2": 0.0, "RPBE": 0.0}, "work_function_of_the_upper_face_eV": 5.98}, "free_atom_moment_muB": {"r²SCAN+rVV10": 4.0, "HSE06+rVV10": 2.0, "rev-vdW-DF2": 3.47, "RPBE": 3.67}, "outcome": "In r²SCAN+rVV10 the cell's moment is 3 μB at the upper landing and 1 at the top, so the barrier assumes that the spin changes freely on the way.", "energies": {"barrier_from_above_eV": {"r²SCAN+rVV10": 1.86, "HSE06+rVV10": 1.68, "rev-vdW-DF2": 1.65, "RPBE": 1.66}, "binding_energy_eV": {"r²SCAN+rVV10": 5.45, "HSE06+rVV10": 4.83, "rev-vdW-DF2": 5.93, "RPBE": 5.33}, "top_over_the_free_atom_eV": {"r²SCAN+rVV10": -3.58, "HSE06+rVV10": -3.15, "rev-vdW-DF2": -4.28, "RPBE": -3.67}, "deepest_minimum_over_the_solid_metal_eV": {"r²SCAN+rVV10": -0.57}, "top_over_the_solid_metal_eV": {"r²SCAN+rVV10": 1.29}}, "agreement": {"barrier_from_above": "The 4 functionals span 0.21 eV (11% of r²SCAN+rVV10's value), and agree on the sign.", "binding_energy": "The 4 functionals span 1.10 eV (20% of r²SCAN+rVV10's value), and agree on the sign.", "top_over_the_free_atom": "The 4 functionals span 1.13 eV (32% of r²SCAN+rVV10's value), and agree on the sign."}, "rates": {"about": "log₁₀ of the passages a second of an atom at the upper landing, by Arrhenius's law with an assumed, and not calculated, attempt frequency of 10¹³ per second. It leaves out getting away on the far side, and the atom's leaving by easier ways.", "at_100_C": {"r²SCAN+rVV10": -12.1, "HSE06+rVV10": -9.7, "rev-vdW-DF2": -9.3, "RPBE": -9.4, "spread_in_decades": 2.8}, "at_400_C": {"r²SCAN+rVV10": -0.9, "HSE06+rVV10": 0.4, "rev-vdW-DF2": 0.6, "RPBE": 0.6, "spread_in_decades": 1.6}}, "landing_from_above": {"height_A": 2.33, "nearest_neighbours_A": {"S": [2.25, 2.25, 2.25], "Ti": [3.14, 3.16, 3.16]}, "guest_hirshfeld_moment_muB": 1.1, "guest_bader_charge_e": 1.49, "largest_move_of_a_sheet_atom_A": 0.14, "cell_moment_muB": {"r²SCAN+rVV10": 2.93, "HSE06+rVV10": 3.0, "rev-vdW-DF2": 1.6, "RPBE": 2.41}, "about_the_moments": "On the finer k-mesh r²SCAN+rVV10 gives the cell 1.58 μB, so these moments, and the splitting of any levels, come partly from the coarser one.", "work_function_of_the_upper_face_eV": 5.0}, "top_of_the_path": {"height_A": 0.75, "nearest_neighbours_A": {"S": [2.24, 2.38, 2.43, 2.45, 2.77], "Ti": [2.66, 2.74, 3.05, 3.23]}, "guest_hirshfeld_moment_muB": 0.68, "guest_bader_charge_e": 1.54, "sheet_bonds_opened": ["S–Ti from 2.45 to 3.46 Å", "S–Ti from 2.45 to 3.85 Å", "S–Ti from 2.39 to 3.86 Å"], "largest_move_of_a_sheet_atom_A": 1.1, "cell_moment_muB": {"r²SCAN+rVV10": 1.0, "HSE06+rVV10": 2.0, "rev-vdW-DF2": 0.96, "RPBE": 1.0}, "about_the_moments": "On the finer k-mesh r²SCAN+rVV10 gives the cell 0.68 μB, so these moments, and the splitting of any levels, come partly from the coarser one.", "work_function_of_the_upper_face_eV": 5.63, "energy_of_bending_the_sheet_alone_eV": 5.06}, "path": {"about": "From above to below, in r²SCAN+rVV10, without the finer mesh. Energies count from the landing from above, and the images' include the smearing's entropy.", "steps": [{"minimum_eV": 0.0, "height_A": 2.33, "nearest_neighbours_A": {"S": [2.25, 2.25, 2.25], "Ti": [3.14, 3.16, 3.16]}}, {"hop": "not climbed, as it looked far lower than the highest"}, {"minimum_eV": 0.05, "height_A": 1.26, "nearest_neighbours_A": {"S": [2.21, 2.21, 2.21, 2.4], "Ti": [2.88, 2.88, 2.89]}}, {"hop": "climbed", "top_eV": 1.86, "images_height_A": [1.26, 1.25, 1.14, 0.75, 0.29, 0.0], "images_eV": [0.04, 0.26, 0.97, 1.86, 1.72, 1.6], "images_cell_moment_muB": [4.0, 3.9, 3.0, 1.0, 1.0, 1.0]}, {"minimum_eV": 1.6, "height_A": 0.0, "nearest_neighbours_A": {"S": [2.34, 2.34, 2.58, 2.58, 2.67, 2.67], "Ti": [2.54, 2.54, 3.07, 3.07]}}, {"hop": "a copy of another by symmetry", "top_eV": 1.86, "images_height_A": [-0.0, -0.29, -0.75, -1.14, -1.25, -1.26], "images_eV": [1.6, 1.72, 1.86, 0.97, 0.26, 0.04], "images_cell_moment_muB": [1.0, 1.0, 1.0, 3.0, 3.9, 4.0]}, {"minimum_eV": 0.05, "height_A": -1.26, "nearest_neighbours_A": {"S": [2.21, 2.21, 2.21, 2.4], "Ti": [2.88, 2.88, 2.89]}}, {"hop": "not climbed, as it looked far lower than the highest"}, {"minimum_eV": 0.0, "height_A": -2.33, "nearest_neighbours_A": {"S": [2.25, 2.25, 2.25], "Ti": [3.14, 3.16, 3.16]}}], "higher_paths_tops_eV": [1.92]}, "structures": {"about": "Cartesian positions in Å, from r²SCAN+rVV10, of the guest and of 24 of the sheet's atoms about its way.", "cell": [[13.645, 0.0, 0.0], [-6.822, 11.817, 0.0], [0.0, 0.0, 17.0]], "empty": ["Ti -0.84 1.50 0.00", "S 0.86 0.50 1.41", "S -0.86 -0.50 -1.41", "Ti -2.57 4.41 0.00", "S -0.86 3.44 1.41", "S -2.55 2.47 -1.41", "Ti 0.84 -1.50 0.00", "S 2.55 -2.47 1.41", "S 0.86 -3.44 -1.41", "Ti 2.54 1.45 0.00", "S 4.26 0.49 1.41", "S 2.56 -0.49 -1.41", "Ti 0.87 4.46 0.00", "S 2.56 3.45 1.41", "S 0.85 2.45 -1.41", "S -4.27 -2.47 1.41", "Ti -4.28 1.45 0.00", "S -2.56 0.49 1.41", "S -4.26 -0.49 -1.41", "S -4.26 3.45 1.41", "Ti -0.87 -4.46 0.00", "Ti -2.54 -1.45 0.00", "S -0.85 -2.45 1.41", "S -2.56 -3.45 -1.41"], "landing_from_above": ["Ti -0.85 -0.49 2.37", "Ti -0.86 1.55 -0.04", "S 0.94 0.55 1.49", "S -0.85 -0.50 -1.33", "Ti -2.57 4.45 -0.01", "S -0.85 3.46 1.41", "S -2.56 2.46 -1.41", "Ti 0.90 -1.50 -0.02", "S 2.57 -2.47 1.42", "S 0.86 -3.45 -1.40", "Ti 2.65 1.52 -0.04", "S 4.27 0.50 1.41", "S 2.56 -0.49 -1.40", "Ti 0.86 4.45 -0.02", "S 2.57 3.46 1.41", "S 0.86 2.46 -1.40", "S -4.28 -2.47 1.41", "Ti -4.34 1.52 -0.04", "S -2.65 0.54 1.49", "S -4.27 -0.49 -1.41", "S -4.27 3.46 1.41", "Ti -0.85 -4.53 -0.04", "Ti -2.63 -1.51 -0.04", "S -0.86 -2.56 1.49", "S -2.55 -3.45 -1.40"], "top_of_the_path": ["Ti -1.44 -0.03 0.92", "Ti -0.17 2.26 0.45", "S 0.85 0.39 1.40", "S -0.94 -0.54 -1.43", "Ti -2.53 4.49 0.31", "S -0.72 3.97 1.81", "S -2.27 2.14 -0.59", "Ti 0.88 -1.62 -0.29", "S 2.47 -2.45 1.27", "S 0.88 -3.57 -1.57", "Ti 2.73 1.50 -0.24", "S 4.18 0.46 1.32", "S 2.55 -0.50 -1.57", "Ti 0.95 4.68 -0.09", "S 2.50 3.39 1.29", "S 0.95 2.58 -1.50", "S -4.21 -2.52 1.13", "Ti -4.28 1.45 0.54", "S -3.06 0.57 2.34", "S -4.32 -0.31 -1.32", "S -4.33 3.57 1.69", "Ti -0.87 -4.56 -0.14", "Ti -2.74 -1.89 -0.62", "S -1.03 -2.42 1.14", "S -2.54 -3.76 -1.81"]}, "run_times": ["relaxation with r²SCAN+rVV10 in our DFT code (3 atoms): 6 s on 8 vCPUs (AMD EPYC).", "starting structures, relaxed by the learned potential PET-MAD-S 1.6 (48 atoms): 31 s on 4 vCPUs (AMD EPYC).", "r²SCAN+rVV10 relaxations in our DFT code, with searches for lower electronic states, 12 runs (48 to 49 atoms): 81 to 914 s each on 16 vCPUs (AMD EPYC).", "a search for resting places and paths, by the learned potential PET-MAD-S 1.6 (49 atoms): 584 s on 8 vCPUs (AMD EPYC).", "r²SCAN+rVV10 climbing elastic band in our DFT code, with a search for lower electronic states at its top, 2 runs (49 atoms): 1,994 to 2,160 s each on 16 vCPUs (AMD EPYC).", "single points in our DFT code, with searches for lower electronic states, by r²SCAN+rVV10, rev-vdW-DF2, RPBE, 5 runs (1 to 49 atoms): 372 to 821 s each on 16 vCPUs (AMD EPYC, Intel Xeon).", "HSE06+rVV10 single point in our DFT code, started from r²SCAN+rVV10's, with searches for lower electronic states, 2 runs (48 to 49 atoms): 27 to 49 s each on one H200.", "HSE06+rVV10 single point in our DFT code, started from r²SCAN+rVV10's, with searches for lower electronic states, 2 runs (1 to 49 atoms): 19 to 54 s each on one H100.", "single points in our DFT code, with searches for lower electronic states, by r²SCAN+rVV10 (48 atoms): 150 s on 16 vCPUs (Intel Xeon).", "r²SCAN+rVV10 single points of the free atom in our DFT code, from 2 starts of its spin, with searches for lower electronic states (1 atoms): 223 s on 8 vCPUs (Intel Xeon).", "rev-vdW-DF2 single points of the free atom in our DFT code, from 2 starts of its spin, with searches for lower electronic states (1 atoms): 129 s on 8 vCPUs (Intel Xeon).", "RPBE single points of the free atom in our DFT code, from 2 starts of its spin, with searches for lower electronic states (1 atoms): 143 s on 8 vCPUs (Intel Xeon).", "HSE06+rVV10 single points of the free atom in our DFT code, from 2 starts of its spin, with searches for lower electronic states (1 atoms): 151 s on 8 vCPUs (AMD EPYC).", "r²SCAN+rVV10 relaxation of the solid metal in our DFT code (2 atoms): 10 s on 8 vCPUs (AMD EPYC)."]}